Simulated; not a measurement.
{"formula": "NaPuO2", "space_group": "C2/c", "property": "band gap", "method": {"name": "HSE06, without phonons or spin–orbit coupling", "program": "dft", "known_error": "We have no test on such magnets, and in our tests on four magnetic dioxides of actinides HSE06 missed the measured gap by 0.3 eV on average."}, "notes": ["The least direct gap is taken within one spin.", "HSE06's band edges were sought on its k-mesh, at points where the ground state's bands lie at or near their edges, and where its own levels pointed to a narrower gap. So a place that symmetry doesn't fix is usually taken from those bands, and is only rough.", "HSE06 with spin–orbit coupling isn't set up here for magnets.", "Spin–orbit coupling, which is left out, splits a partly filled f shell, and may change this gap markedly.", "Coordinates of k are in the reciprocal axes of the conventional cell.", "The remaining notes are on the crystal's structure and ground state.", "A partly filled 5f shell has several states in r²SCAN, and a calculation can end in one that is up to 0.1 eV per atom above the lowest, with another gap and another ranking of the magnetic orders.", "r²SCAN puts the filled 5f levels of plutonium too high and the empty ones too low, so the real gap may be much wider than r²SCAN's, as it was by 1.5 to 2 eV in our tests of three dioxides.", "The ground state's two gaps alone don't show whether spin–orbit coupling has inverted the bands.", "r²SCAN can choose the wrong magnetic order, or give one to a crystal that really has none."], "caution": "The crystal's structure or ground state is in some doubt; see the notes after the results.", "structure": {"cell": {"a": 6.794, "b": 13.643, "c": 6.154, "beta": 123.14}, "sites": [["Na", "4e", 0, 0.0688, 0.25], ["Na", "4e", 0, 0.306, 0.25], ["Pu", "4e", 0, 0.5571, 0.25], ["Pu", "4e", 0, 0.817, 0.25], ["O", "8f", 0.2304, 0.4372, 0.2102], ["O", "8f", 0.2484, 0.1877, 0.2108]], "relaxed_in": "r²SCAN", "starting_structure": "a calculated one from the Open Quantum Materials Database"}, "values": {"band_gap_eV": 1.9, "gap_type": "indirect", "valence_top_at": "near k = (0.33, 1, 0)", "conduction_bottom_at": "Γ", "least_direct_gap_eV": 2.01, "least_direct_gap_at": "Γ", "band_gap_with_spin_orbit_eV": null}, "ground_state": {"method": "r²SCAN", "program": "dft", "energy_above_hull_meV_per_atom": 0, "band_gap_eV": 0.54, "band_gap_with_spin_orbit_eV": 0.32, "magnetic_order": "ferromagnetic", "kind_of_order_is_decided_in_this_method": false}, "notes_on_the_results": {"notes": ["Both edges belong to the majority spin.", "The remaining notes are on the crystal's structure and ground state.", "The ground state's moments on plutonium are the spins alone, without the orbital moments that spin–orbit coupling brings. The real moments on plutonium, and their order, may be quite different, or they may vanish.", "The magnetic order is undecided, since an order that lay near or below parallel spins in rougher runs has no final run on this structure.", "A distortion to a lower symmetry shifts atoms by up to 0.03 Å, which is averaged out in the structure that is given."]}, "run_times": {"this_property": ["HSE06 single point with band energies, 2 runs (16 atoms, 36 k-points, bands at 10 k-points, spin-polarised): 15 to 53 min each on 16 vCPUs (AMD EPYC).", "PBEsol+U single point, 2 runs (16 atoms, 18 k-points, spin-polarised): 19 to 57 s each on 4 vCPUs (AMD EPYC).", "PBEsol+U search for the lowest filling of the orbitals (16 atoms, 18 k-points, spin-polarised, light settings): 95 s on 4 vCPUs (AMD EPYC).", "Together these used 18 vCPU-hours."]}}